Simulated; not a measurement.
{"formula": "Pd3Bi2Sb2", "space_group": "C2/m", "property": "Bader charges", "method": {"name": "r²SCAN, with Bader's analysis of the density", "program": "our DFT code", "known_error": "In our tests on over 100 crystals, our DFT code's and VASP's mean charges of an element differed by 0.01 e in the median, and by about 0.3 e at most, in perchlorates, where our DFT code's match a calculation with all the electrons."}, "notes": ["Sites are numbered by element in the order of the structure's list, and are given only where an element's atoms differ by 0.05 e or more.", "A Bader charge is not an oxidation state: in a salt it's usually smaller, and in an alloy it also counts how the atoms share the space.", "Our own script averages the atoms' charges, and gives any maximum of the density on a bond between two like atoms of a non-metal or metalloid to those atoms.", "Electrons between the atoms, as in an electride, count as an atom's unless the density has a maximum there.", "The values leave out spin–orbit coupling."], "values": {"mean_charges_e": {"Pd": -0.44, "Bi": 0.36, "Sb": 0.31}, "charges_of_unlike_sites_e": {"Pd1": -0.52, "Pd2": -0.41}, "mean_basin_volumes_Å3": {"Pd": 19.4, "Bi": 26.6, "Sb": 24.7}}, "structure": {"cell": {"a": 13.686, "b": 4.265, "c": 5.575, "beta": 98.51}, "sites": [["Pd", "2a", 0, 0, 0], ["Pd", "4i", 0.2114, 0, 0.8101], ["Bi", "4i", 0.4325, 0, 0.251], ["Sb", "4i", 0.1764, 0, 0.2963]], "relaxed_in": "r²SCAN", "starting_structure": "a calculated one from the Alexandria database"}, "ground_state": {"method": "r²SCAN", "program": "our DFT code", "energy_above_hull_meV_per_atom": 70, "magnetic_order": "none"}, "run_times": {"this_property": ["Our DFT code, r²SCAN single point with Bader charges (7 atoms, 576 k-points): 15 s on 16 vCPUs (AMD EPYC)."]}}